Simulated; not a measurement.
{"formula": "Ba2La2Cu2Ti2O11", "space_group": "P4/mmm", "property": "band gap and magnetic moments under pressure", "method": {"name": "r²SCAN, from cells of slightly less and more volume with the shape and atoms relaxed, at 0 K", "program": "dft", "known_error": "In our tests of r²SCAN on nine mostly stiff crystals without moments, the gap's dE/d ln V was on average 1.0 eV from the measured one and its dE/dP 7 meV per GPa, though a soft crystal's error per GPa can be many times that, and those tests say nothing of a magnet's slopes."}, "notes": ["The remaining notes are on the crystal's structure and ground state.", "r²SCAN can choose the wrong magnetic order, or give one to a crystal that really has none."], "caution": "Some of these results are doubtful; see the notes after them.", "values": {"gap_slope_with_pressure_meV_per_GPa": 5.9, "gap_slope_with_log_volume_eV": -0.84, "least_direct_gap_slope_with_log_volume_eV": null, "log_moment_slope_with_log_volume": 0.12, "hydrostatic_bulk_modulus_GPa": 142}, "structure": {"cell": {"a": 3.926, "c": 15.903}, "sites": [["Ba", "2g", 0, 0, 0.2657], ["La", "1a", 0, 0, 0], ["La", "1b", 0, 0, 0.5], ["Cu", "2h", 0.5, 0.5, 0.3898], ["Ti", "2h", 0.5, 0.5, 0.1274], ["O", "1c", 0.5, 0.5, 0], ["O", "2h", 0.5, 0.5, 0.2429], ["O", "4i", 0, 0.5, 0.1152], ["O", "4i", 0, 0.5, 0.4004]], "relaxed_in": "r²SCAN", "starting_structure": "a calculated one from the Materials Project"}, "ground_state": {"method": "r²SCAN", "program": "dft", "energy_above_hull_meV_per_atom": 0, "band_gap_eV": 0.46, "magnetic_order": "antiferromagnetic"}, "notes_on_the_results": {"notes": ["With 2% less and more volume (steps of 0.02 in ln V), and the shape and atoms relaxed, in the same magnetic order, the pressure changes by +3.00 and −2.68 GPa, which is a bulk modulus of 142 GPa. Each 1% of volume changes a by 0.23% and c by 0.53%.", "The r²SCAN gap changes by +17 meV when squeezed and by −17 meV when stretched, so dE/d ln V is −0.84 eV and dE/dP is 5.9 meV per GPa.", "The least direct gap changes by −2 meV when squeezed and by −40 meV when stretched. Those make no single slope. The squeezed side alone gives a dE/d ln V of 0.11 eV and the stretched side −2.01, and neither counts as a result.", "The integral of the spin density's size, which is 0.07 μB per atom, changes by −0.29% when squeezed and by +0.18% when stretched, so d ln m/d ln V is 0.12.", "A slope of under 1 eV in the volume is within the method's error, so even its sign is unsure.", "The remaining notes are on the crystal's structure and ground state.", "Without a U, the gap in r²SCAN of a compound with moments on an open d shell can be several times too narrow."]}, "run_times": {"this_property": ["r²SCAN relaxation in a fixed cell, 5 runs (38 atoms, 100 k-points, spin-polarised): from 46 s (4 steps) to 1.7 min (6 steps) on 16 vCPUs (AMD EPYC), summing to 5.6 min.", "r²SCAN single point with band energies, 3 runs (38 atoms, 100 k-points, bands at 23 k-points, spin-polarised): 35 to 52 s each on 16 vCPUs (AMD EPYC), summing to 2.3 min.", "Together these used 2.1 vCPU-hours."]}}